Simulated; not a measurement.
{"title": "HF breaking the last Ge–Si back bond of (*Si)GeF₃, with H₂O as the proton's relay, on Si₀.₅Ge₀.₅(100)-(2×1), with one H on each dimer atom (after 2 HF), at site 3", "sort": "cleavage of the last back bond", "process": "chemical etching, by neutral molecules or atoms in a vacuum, with no ions, light or solvent", "equation": "(*Si)GeF₃ + HF(g) + H₂O(g) → *SiH + GeF₄(g) + H₂O(g)", "notation": "A star marks an atom that is bound to the rest of the solid, a dot a dangling bond, and (g) one molecule or atom in the gas.", "surface": "Si₀.₅Ge₀.₅(100)-(2×1), with one H on each dimer atom. On the reacting Ge atom, F took the place of H. The surface had already been through (*Si)₂(*SiH)GeF + HF(g) → (*Si)₂GeF₂ + *SiH₂. Then came (*Si)₂GeF₂ + HF(g) → (*Si)GeF₃ + *SiH. Each earlier step gave the lowest such product that a search found, whatever its barrier.", "molecules": ["HF, hydrogen fluoride", "H₂O, water"], "series": [{"series": "A molecule breaks one of a surface atom's bonds (the etchant: HF; the surface: Si₀.₅Ge₀.₅(100)-(2×1), with one H on each dimer atom; the site: 3; the bond: to *Si (a back bond); the atom's end groups: F₃; the atom's bonds to the solid: 1; the earlier steps: 2 × HF)", "what_changes": "the proton's relay", "here": "H₂O"}, {"series": "A molecule breaks one of a surface atom's bonds (the etchant: HF; the proton's relay: H₂O; the atom's end groups: F₃; the atom's bonds to the solid: 1; the earlier steps: 2 × HF; the kind of bond: one to the solid)", "what_changes": "the surface and its site", "here": "Si₀.₅Ge₀.₅(100)-(2×1), with one H on each dimer atom; site 3; (*Si)GeF₃; bond to *Si (a back bond)"}, {"series": "A molecule breaks one of a surface atom's bonds (the etchant: HF; the proton's relay: H₂O; the surface: Si₀.₅Ge₀.₅(100)-(2×1), with one H on each dimer atom; the site: 3; the atom's end groups at first: F; the kind of bond: one to the solid; the earlier steps' gas: HF)", "what_changes": "the number of earlier steps on that atom, and where an atom has unlike bonds the one that breaks", "here": "2, (*Si)GeF₃, bond to *Si (a back bond)"}], "method": {"slab": "The slab was cut from the bulk crystal, with 7 atomic layers and an H-capped back. The lowest 2 layers and their H are held. For this record DFT relaxed all but the 32 held atoms of the slab's 84 (Ge₂₈Si₂₈H₂₅F₃), in a periodic cell of 11.07 by 11.07 Å at 90° (1.22 nm²) that is 27.5 Å high.", "dft": "Plane-wave PAW DFT, with a cutoff of 570 eV (around which the plane waves fade out), a 2×2 mesh of k-points shifted from Γ by 0.5 and 0.5 of a step, Gaussian smearing of 0.01 eV and a dipole correction. Each gas is one molecule in a box, at the same cutoff. Structures were converged on r²SCAN+rVV10's own forces, to 0.03 eV/Å unless a doubt says otherwise, by our optimiser, in which a learned potential only chooses the next point. Each energy is then a single point with a search for lower electronic states, magnetic ones included. The values in HSE06-D3(BJ), rev-vdW-DF2, RPBE and ωB97M-V are such single points on r²SCAN+rVV10's structures, and not those methods' own minima or saddles. RPBE has no dispersion term, so can put a state that dispersion binds, as it does a large adsorbed molecule, far too high.", "search": "Paths were searched with the potential PET-MAD (PET-MAD-S 1.6, learned from r²SCAN without spin), with D3(BJ) added. From 1 choice of reacting atoms it relaxed 153 poses with the bonds half made, tried to climb from 3 of them to saddles, and drove the bonds from 16 other starts, and found 8 paths, repeats included. 4 of the lowest paths were then tried in DFT. The record gives one that runs downhill from the gas if there is one, and otherwise the lowest, preferring those without side reactions. Each saddle has a negative curvature in DFT, and was followed down on both sides. A lower path, or another reaction altogether, may exist. Any barrier between the gas and the path's start wasn't searched for in DFT. Beside those counts, a second search from 23 new starts, with another learned potential, offered DFT two further paths. The path that is given came from it. The lowest product was also sought by a second search, from new starts.", "zero_point_terms": "They are harmonic, from the vibrations of 14 atoms at and around the reacting bonds, with all the others held.", "warnings": "The optimiser's points go through the program's interface for dynamics, which can warn of a trajectory's energy whenever the search jumps to an unrelated structure. A real change of electronic state at a given structure shows against its single point, and is then listed as a doubt."}, "known_errors": ["Where 17 saddles from the same search were set against experiments, mostly for small molecules on silicon and metals, r²SCAN+rVV10's energy from the gas was off by 0.38 eV on average (70% of their mean size), and too low in 16. Against seven measured activation energies of eliminations from silanes, halodisilanes and germanes in the gas, r²SCAN+rVV10 with zero-point terms was off by 0.18 eV on average (8%), and missed our mark on the changes between like reactions (0.28 eV off, or about 100% of their mean size). On those molecules ωB97M-V (7%) and CCSD(T) (5%) met our marks. The highest step of one atom's removal didn't predict the measured activation energies of eight whole etches of Si and SiO₂, and missed our mark. Three of those, all by halogens or their atoms, had a stage for which no path to a stable product was found, and the other five were off by 0.8 eV on average (about 80%).", "In a random 44 steps with a whole barrier, a harder search from another seed moved that by a mean 0.04 eV (3%), and lowered no highest saddle by over 0.05 eV, but in two it found only a barrier 0.3 or 0.5 eV (5 or 48%) higher. Of eight with a partial or stray path, it lowered one by 1.05 eV (75% of those barriers' mean). Of 11 with no barrier, it gave a saddle in one. ", "Energies are electronic ones, extrapolated to no smearing, with no zero-point, thermal or entropy terms and no spin–orbit coupling. They hold for this slab and coverage, and the slab's size wasn't varied for this case.", "A surface that earlier steps prepared may not be in its lowest form. ", "The earlier steps leave the group in a pit, where its neighbours' new atoms can press on it, and its leaving relieves that strain. "], "doubts": ["The alloy is one random arrangement, with each layer half Ge and every dimer Si–Ge, whereas Ge gathers at a real face."], "reacting_bonds": {"mechanism_searched": "The reacting Ge atom gains F, and the Si atom from which it parts gains H. The proton goes by way of H₂O, which takes it and gives up one of its own.", "site_and_mechanism": "by a relay", "bonds_to_form": ["Ge50–F85", "O87–H86", "Si47–H88"], "bonds_to_break": ["F85–H86", "O87–H88", "Ge50–Si47"]}, "outcome": "One saddle was found on the path.", "values": [{"quantity": "barrier", "definition": "The energy of the saddle less that of the path's start.", "eV": {"r²SCAN+rVV10": 1.94, "HSE06-D3(BJ)": 2.23, "rev-vdW-DF2": 2.02, "RPBE": 2.43, "ωB97M-V": 2.38}, "agreement": "The slab's 4 methods with dispersion span 0.44 eV, or 23% of r²SCAN+rVV10's value.", "zero_point_term_to_add_eV": {"r²SCAN+rVV10": -0.12}}, {"quantity": "saddle's energy from the gas", "definition": "The energy of the saddle less that of the reactants apart. It's negative where the saddle lies below the gas's level.", "eV": {"r²SCAN+rVV10": 1.04, "HSE06-D3(BJ)": 1.47, "rev-vdW-DF2": 1.2, "RPBE": 2.16, "ωB97M-V": 1.58}, "agreement": "The slab's 4 methods with dispersion agree on the sign, and span 0.54 eV, or 52% of r²SCAN+rVV10's value. RPBE, without dispersion, has the same sign as r²SCAN+rVV10.", "zero_point_term_to_add_eV": {"r²SCAN+rVV10": 0.06}}, {"quantity": "reverse barrier", "definition": "The energy of the saddle less that of the path's end.", "eV": {"r²SCAN+rVV10": 0.95, "HSE06-D3(BJ)": 1.04, "rev-vdW-DF2": 0.83, "RPBE": 1.0, "ωB97M-V": 1.25}, "agreement": "The slab's 4 methods with dispersion span 0.42 eV, or 44% of r²SCAN+rVV10's value.", "zero_point_term_to_add_eV": {"r²SCAN+rVV10": -0.04}}, {"quantity": "adsorption energy", "definition": "The energy of the path's start less that of the reactants apart. It's negative where the gas binds, before it reacts. Only places near the reacting sites were searched.", "eV": {"r²SCAN+rVV10": -0.91, "HSE06-D3(BJ)": -0.75, "rev-vdW-DF2": -0.81, "RPBE": -0.27, "ωB97M-V": -0.8}, "agreement": "The slab's 4 methods with dispersion agree on the sign, and span 0.16 eV, or 18% of r²SCAN+rVV10's value. RPBE, without dispersion, has the same sign as r²SCAN+rVV10.", "zero_point_term_to_add_eV": {"r²SCAN+rVV10": 0.18}}, {"quantity": "reaction energy", "definition": "The energy of the products apart less that of the reactants apart. It's negative where the step releases energy. The surface after was relaxed from this path's end, and may not be in its lowest form.", "eV": {"r²SCAN+rVV10": 0.25, "HSE06-D3(BJ)": 0.39, "rev-vdW-DF2": 0.36, "RPBE": -0.22, "ωB97M-V": 0.28}, "agreement": "The slab's 4 methods with dispersion agree on the sign, and span 0.14 eV, or 56% of r²SCAN+rVV10's value. RPBE, without dispersion, has the opposite sign to r²SCAN+rVV10.", "zero_point_term_to_add_eV": {"r²SCAN+rVV10": 0.01}}, {"quantity": "reaction energy before anything leaves", "definition": "The energy of the path's end less that of the reactants apart.", "eV": {"r²SCAN+rVV10": 0.09, "HSE06-D3(BJ)": 0.43, "rev-vdW-DF2": 0.38, "RPBE": 1.16, "ωB97M-V": 0.33}, "agreement": "The slab's 4 methods with dispersion agree on the sign, and span 0.34 eV. RPBE, without dispersion, has the same sign as r²SCAN+rVV10.", "zero_point_term_to_add_eV": {"r²SCAN+rVV10": 0.1}}, {"quantity": "desorption energy of what leaves", "definition": "The energy of the products apart less that of the path's end. It includes the surface's relaxation afterwards, and no barrier to it was searched for.", "eV": {"r²SCAN+rVV10": 0.17, "HSE06-D3(BJ)": -0.04, "rev-vdW-DF2": -0.02, "RPBE": -1.38, "ωB97M-V": -0.05}, "agreement": "The slab's 4 methods with dispersion disagree on the sign, and span 0.22 eV, or 129% of r²SCAN+rVV10's value. RPBE, without dispersion, has the opposite sign to r²SCAN+rVV10.", "zero_point_term_to_add_eV": {"r²SCAN+rVV10": -0.09}}], "rate_constants": {"about": "log₁₀ of rates in s⁻¹ over one saddle at one site, by harmonic transition-state theory. Each takes its method's energies, and r²SCAN+rVV10's quantum vibrations of the atoms that the zero-point terms cover, with those under 50 cm⁻¹ raised to that. The spread is that of the methods with dispersion. It isn't the whole error, since tunnelling, other paths, anharmonic motion and the other atoms' entropy are left out. None is given where a barrier is too low for the theory, or from a molecule that the method binds by under 3kT. They haven't been checked against measurements, and aren't rates of growth or etching.", "tables": [{"of": "From the path's start over the saddle. The molecule can desorb instead, so this doesn't rank gases by how readily they react.", "rates": [{"celsius": 25, "log10_per_second": {"r²SCAN+rVV10": -19.4, "HSE06-D3(BJ)": -24.3, "rev-vdW-DF2": -20.7, "RPBE": -27.7, "ωB97M-V": -26.8}, "spread_in_decades": 7.4}, {"celsius": 250, "log10_per_second": {"r²SCAN+rVV10": -6.3, "HSE06-D3(BJ)": -9.1, "rev-vdW-DF2": -7.0, "RPBE": null, "ωB97M-V": -10.5}, "spread_in_decades": 4.2}, {"celsius": 600, "log10_per_second": {"r²SCAN+rVV10": 0.7, "HSE06-D3(BJ)": -0.9, "rev-vdW-DF2": 0.3, "RPBE": null, "ωB97M-V": -1.8}, "spread_in_decades": 2.5}]}]}, "notes": ["Where two minima follow each other on the path, the saddle between them wasn't located. They can differ in conformation or in bonding.", "A separate search over sites and conformers found no product of this equation alone that lies more than 0.05 eV below this path's."], "states": {"about": "All of these are r²SCAN+rVV10's, unless a key names another method. An atom's number is its place in the cell, and a bonded neighbour is any atom within about 1.3 times the sum of the covalent radii, which at a saddle can be a mere contact. Energies count from the surface before the step, with any arriving gas far away. An imaginary wavenumber is from DFT's curvature along a direction that the optimiser's model gave, so its size is a lower limit. Stiff vibrations are the harmonic ones above 1300 cm⁻¹, of the atoms around the reacting bonds alone. Bader's charges are left out where their basins were doubtful, and on a slab with covalent bonds between like atoms, where their signs can mislead. Löwdin's are on another scale, and are too positive by the electrons that their orbitals miss, as their mean shows. A slab's gap and edges are those of the whole thin slab at its k-points, surface states and underside included, so they aren't the material's own. Those points omit Γ, so they can overstate even the slab's gap, and serve only to compare states. Where a molecule has no bound empty level, its LUMO is a state of its box. The dipole is the whole cell's, and is positive where its positive end is on top.", "in_order": [{"state": "the surface before the step", "is": "a minimum", "lengths_Å": {"Ge50–Si47": 2.39}, "stiff_vibrations_per_cm": [2181], "bonded_neighbours_Å": {"Si47": "Si55 2.35, Ge50 2.39, Ge38 2.40, Ge39 2.40", "Ge50": "F81 1.72, F80 1.74, F83 1.74, Si47 2.39"}, "loewdin_charges_e": {"Si47": 0.04, "Ge50": 1.43, "mean of all atoms": 0.03}, "gap_eV": {"r²SCAN+rVV10": 1.78, "HSE06-D3(BJ)": 2.18}, "band_edges_from_the_vacuum_eV": {"r²SCAN+rVV10": {"highest_filled": -5.62, "lowest_empty": -3.84}, "HSE06-D3(BJ)": {"highest_filled": -5.84, "lowest_empty": -3.66}}, "dipole_e_Å": -0.37}, {"state": "the first arriving gas", "is": "a molecule of HF", "lengths_Å": {"F85–H86": 0.92}, "stiff_vibrations_per_cm": [4095], "bonded_neighbours_Å": {"F85": "H86 0.92", "H86": "F85 0.92"}, "loewdin_charges_e": {"F85": -0.46, "H86": 0.53, "mean of all atoms": 0.04}, "homo_lumo_gap_eV": {"r²SCAN+rVV10": 9.73, "HSE06-D3(BJ)": 10.74}}, {"state": "the second arriving gas", "is": "a molecule of H₂O", "lengths_Å": {"O87–H88": 0.96}, "stiff_vibrations_per_cm": [1643, 3811, 3912], "bonded_neighbours_Å": {"O87": "H88 0.96, H89 0.96", "H88": "O87 0.96"}, "loewdin_charges_e": {"O87": -0.73, "H88": 0.43, "mean of all atoms": 0.04}, "homo_lumo_gap_eV": {"r²SCAN+rVV10": 7.22, "HSE06-D3(BJ)": 7.97}}, {"state": "the path's start", "is": "a minimum", "energy_eV": -0.91, "lengths_Å": {"Ge50–F85": 3.84, "O87–H86": 1.49, "Si47–H88": 5.07, "F85–H86": 0.99, "O87–H88": 0.97, "Ge50–Si47": 2.43}, "stiff_vibrations_per_cm": [1667, 2184, 2815, 3675, 3798], "bonded_neighbours_Å": {"Si47": "Si55 2.35, Ge38 2.40, Ge39 2.42, Ge50 2.43", "Ge50": "F83 1.74, F80 1.74, F81 1.76, Si47 2.43", "F85": "H86 0.99", "H86": "F85 0.99", "O87": "H89 0.97, H88 0.97", "H88": "O87 0.97"}, "loewdin_charges_e": {"Si47": 0.07, "Ge50": 1.38, "F85": -0.5, "H86": 0.45, "O87": -0.65, "H88": 0.42, "mean of all atoms": 0.03}, "gap_eV": {"r²SCAN+rVV10": 1.75, "HSE06-D3(BJ)": 2.16}, "dipole_e_Å": -0.19}, {"state": "intermediate 1", "is": "a minimum", "energy_eV": -0.67, "lengths_Å": {"Ge50–F85": 2.34, "O87–H86": 1.41, "Si47–H88": 4.94, "F85–H86": 1.02, "O87–H88": 0.97, "Ge50–Si47": 2.42}}, {"state": "the saddle", "is": "a saddle", "energy_eV": 1.04, "lengths_Å": {"Ge50–F85": 1.8, "O87–H86": 0.98, "Si47–H88": 1.81, "F85–H86": 2.25, "O87–H88": 1.37, "Ge50–Si47": 2.76}, "angles_deg": {"H86–F85–Ge50": 97, "Si47–Ge50–F85": 100, "F85–H86–O87": 109, "H88–O87–H86": 101, "O87–H88–Si47": 151, "Ge50–Si47–H88": 47}, "imaginary_wavenumber_per_cm": 1046, "stiff_vibrations_per_cm": [1630, 2165, 3407, 3595], "bonded_neighbours_Å": {"Si47": "H88 1.81, Si55 2.35, Ge39 2.42, Ge38 2.44, Ge50 2.76", "Ge50": "F80 1.74, F81 1.77, F85 1.80, F83 1.80, Si47 2.76", "F85": "Ge50 1.80", "H86": "O87 0.98", "O87": "H86 0.98, H89 0.99", "H88": "Si47 1.81"}, "loewdin_charges_e": {"Si47": 0.09, "Ge50": 1.59, "F85": -0.53, "H86": 0.42, "O87": -0.55, "H88": 0.18, "mean of all atoms": 0.03}, "gap_eV": {"r²SCAN+rVV10": 1.6, "HSE06-D3(BJ)": 2.02}, "dipole_e_Å": -0.27}, {"state": "the path's end", "is": "a minimum", "energy_eV": 0.09, "lengths_Å": {"Ge50–F85": 1.74, "O87–H86": 0.96, "Si47–H88": 1.53, "F85–H86": 2.34, "O87–H88": 2.78, "Ge50–Si47": 3.32}, "stiff_vibrations_per_cm": [1655, 1962, 2189, 3742, 3818], "bonded_neighbours_Å": {"Si47": "H88 1.53, Si55 2.34, Ge39 2.38, Ge38 2.40", "Ge50": "F80 1.72, F81 1.73, F85 1.74, F83 1.75, H84 1.89, H88 1.91", "F85": "Ge50 1.74", "H86": "O87 0.96", "O87": "H86 0.96, H89 0.97", "H88": "Si47 1.53, Ge50 1.91"}, "loewdin_charges_e": {"Si47": 0.29, "Ge50": 1.81, "F85": -0.48, "H86": 0.4, "O87": -0.72, "H88": -0.13, "mean of all atoms": 0.03}, "gap_eV": {"r²SCAN+rVV10": 1.44, "HSE06-D3(BJ)": 1.9}, "dipole_e_Å": -0.33, "other_bonds_since_the_reactants": "Ge50–H84 and Ge50–H88 formed"}, {"state": "the surface after the step", "is": "a minimum", "lengths_Å": {"Si47–H88": 1.49}, "stiff_vibrations_per_cm": [2161, 2196], "bonded_neighbours_Å": {"Si47": "H88 1.49, Si55 2.33, Ge38 2.38, Ge39 2.40", "H88": "Si47 1.49"}, "loewdin_charges_e": {"Si47": 0.18, "H88": -0.06, "mean of all atoms": 0.03}, "gap_eV": {"r²SCAN+rVV10": 1.8, "HSE06-D3(BJ)": 2.21}, "band_edges_from_the_vacuum_eV": {"r²SCAN+rVV10": {"highest_filled": -5.07, "lowest_empty": -3.27}, "HSE06-D3(BJ)": {"highest_filled": -5.29, "lowest_empty": -3.08}}, "dipole_e_Å": 0.01}, {"state": "the first leaving gas", "is": "a molecule of GeF₄", "lengths_Å": {"Ge50–F85": 1.69}, "bonded_neighbours_Å": {"Ge50": "F83 1.69, F80 1.69, F81 1.69, F85 1.69", "F85": "Ge50 1.69"}, "loewdin_charges_e": {"Ge50": 2.04, "F85": -0.45, "mean of all atoms": 0.05}, "homo_lumo_gap_eV": {"r²SCAN+rVV10": 8.29, "HSE06-D3(BJ)": 9.84}}, {"state": "the second leaving gas", "is": "a molecule of H₂O", "lengths_Å": {"O87–H86": 0.96}, "stiff_vibrations_per_cm": [1642, 3809, 3912], "bonded_neighbours_Å": {"H86": "O87 0.96", "O87": "H86 0.96, H89 0.96"}, "loewdin_charges_e": {"H86": 0.43, "O87": -0.73, "mean of all atoms": 0.04}, "homo_lumo_gap_eV": {"r²SCAN+rVV10": 7.22, "HSE06-D3(BJ)": 7.97}}]}, "structures": {"about": "Positions in Å of the reacting groups and the atoms that hold them, with the vacuum along +z. The minima and saddles are r²SCAN+rVV10's. The slab is periodic in its plane, so two bonded atoms may be printed a cell apart.", "the path's start": "Ge38 11.01 8.25 12.48; Ge39 8.31 11.08 12.65; Si47 9.88 9.78 13.94; Ge50 9.11 8.97 16.09; Si55 11.71 10.74 15.05; F80 8.21 7.65 16.78; F81 8.18 10.28 16.83; F83 10.48 8.84 17.15; H84 7.86 7.72 14.46; F85 5.35 8.20 15.93; H86 5.61 8.48 16.84; O87 6.12 8.92 18.16; H88 6.72 9.64 17.90; H89 6.73 8.20 18.38", "the saddle": "Ge38 10.95 8.25 12.55; Ge39 8.34 11.12 12.62; Si47 9.78 9.79 14.03; Ge50 8.66 8.37 16.11; Si55 11.70 10.67 15.08; F80 8.21 6.78 16.64; F81 9.00 9.16 17.66; F83 10.38 7.88 15.91; H84 8.04 7.64 14.34; F85 6.98 8.99 16.04; H86 7.48 11.16 16.33; O87 8.45 11.27 16.38; H88 8.86 10.30 15.51; H89 8.70 10.77 17.20", "the path's end": "Ge38 10.97 8.26 12.51; Ge39 8.34 11.16 12.59; Si47 9.83 9.85 13.89; Ge50 8.42 8.10 16.34; Si55 11.66 10.65 15.10; F80 7.86 6.68 17.14; F81 9.21 9.02 17.56; F83 9.88 7.40 15.67; H84 7.79 7.52 14.65; F85 6.94 9.01 16.27; H86 7.64 11.22 16.62; O87 8.54 11.52 16.52; H88 8.82 9.28 14.89; H89 9.04 10.93 17.10"}, "run_times": ["r²SCAN+rVV10 relaxation, with the learned potential PET-MAD choosing the steps, 17 runs (80 to 89 atoms): 30 to 171 s each on 16 vCPUs (AMD EPYC, Intel Xeon).", "r²SCAN+rVV10 single point, with a search for lower electronic states, 21 runs (80 to 89 atoms): 60 to 202 s each on 16 vCPUs (AMD EPYC, Intel Xeon, Intel Xeon 6975P-C).", "search for the lowest product with the learned potential PET-MAD and D3(BJ), 4 runs (82 to 89 atoms): 68 to 293 s each on 16 vCPUs (AMD EPYC, Intel Xeon).", "r²SCAN+rVV10 relaxation of a molecule in the DFT code, with the learned potential PET-MAD choosing the steps, 5 runs (2 to 5 atoms): 11 to 29 s each on 8 vCPUs (AMD EPYC, Intel Xeon).", "r²SCAN+rVV10 single point of a molecule in the DFT code, with a search for lower electronic states, 5 runs (2 to 5 atoms): 12 to 29 s each on 8 vCPUs (AMD EPYC, Intel Xeon).", "relaxations with the learned potential PET-MAD and D3(BJ) (84 atoms): 253 s on 8 vCPUs (Intel Xeon).", "search for the step's paths with the learned potential PET-MAD and D3(BJ) (89 atoms): 2,535 s on 16 vCPUs (AMD EPYC).", "starts for a second search with the learned potential PET-MAD and D3(BJ) (89 atoms): 268 s on 8 vCPUs (AMD EPYC).", "searches for saddles and their ends with a learned potential, and not DFT (89 atoms): 142 s on one shared H100.", "single points on a second search's paths with the learned potential PET-MAD and D3(BJ) (89 atoms): 99 s on 4 vCPUs (AMD EPYC).", "r²SCAN+rVV10 search for saddles and their ends in the DFT code, with the learned potential PET-MAD choosing the steps (89 atoms): 3,846 s on 16 vCPUs (Intel Xeon).", "first guesses at the step's saddles with the learned potential PET-MAD and D3(BJ) (86 atoms): 174 s on 16 vCPUs (Intel Xeon).", "relaxations with a learned potential, and not DFT (81 atoms): 12 s on one shared H100.", "checks of the proposed structures with the learned potential PET-MAD and D3(BJ) (86 atoms): 23 s on 8 vCPUs (AMD EPYC).", "rev-vdW-DF2 single point of a molecule in the DFT code, with a search for lower electronic states, 4 runs (2 to 5 atoms): 9 to 19 s each on 8 vCPUs (AMD EPYC, Intel Xeon).", "RPBE single point of a molecule in the DFT code, with a search for lower electronic states, 4 runs (2 to 5 atoms): 6 to 11 s each on 8 vCPUs (AMD EPYC).", "HSE06-D3(BJ) single point of a molecule in the DFT code, with a search for lower electronic states, 4 runs (2 to 5 atoms): 12 to 19 s each on 8 vCPUs (AMD EPYC).", "ωB97M-V single point of a molecule in the DFT code, with a search for lower electronic states, 4 runs (2 to 5 atoms): 30 to 58 s each on 8 vCPUs (AMD EPYC, Intel Xeon).", "rev-vdW-DF2 single point, with a search for lower electronic states (84 atoms): 56 s on 16 vCPUs (AMD EPYC).", "RPBE single point, with a search for lower electronic states (84 atoms): 89 s on 16 vCPUs (AMD EPYC).", "HSE06-D3(BJ) single point, with a search for lower electronic states (84 atoms): 25 s on one H200.", "ωB97M-V single point, with a search for lower electronic states (84 atoms): 59 s on one H200.", "rev-vdW-DF2 single points on 4 structures in the DFT code, with a search for lower electronic states (89 atoms): 230 s on 16 vCPUs (AMD EPYC).", "RPBE single points on 4 structures in the DFT code, with a search for lower electronic states (89 atoms): 210 s on 16 vCPUs (AMD EPYC).", "HSE06-D3(BJ) single points on 4 structures in the DFT code, with a search for lower electronic states (89 atoms): 71 s on one H200.", "ωB97M-V single points on 4 structures in the DFT code, with a search for lower electronic states (89 atoms): 218 s on one H200.", "r²SCAN+rVV10 force constants by finite differences in the DFT code, 5 runs (81 to 89 atoms): 347 to 1,113 s each on 16 vCPUs (AMD EPYC).", "r²SCAN+rVV10 force constants by finite differences in the DFT code, 4 runs (2 to 5 atoms): 25 to 125 s each on 8 vCPUs (AMD EPYC, Intel Xeon)."]}